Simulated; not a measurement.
{"formula": "YAg", "space_group": "Pm-3m", "property": "Bader charges", "method": {"name": "r²SCAN, with Bader's analysis of the density", "program": "our DFT code", "known_error": "In our tests on over 100 crystals, our DFT code's and VASP's mean charges of an element differed by 0.01 e in the median, and by about 0.3 e at most, in perchlorates, where our DFT code's match a calculation with all the electrons."}, "notes": ["A Bader charge is not an oxidation state: in a salt it's usually smaller, and in an alloy it also counts how the atoms share the space.", "Our own script averages the atoms' charges, and gives any maximum of the density on a bond between two like atoms of a non-metal or metalloid to those atoms.", "Electrons between the atoms, as in an electride, count as an atom's unless the density has a maximum there."], "caution": "The crystal's structure or ground state is in some doubt; see the notes after the results.", "values": {"mean_charges_e": {"Y": 1.59, "Ag": -1.59}, "mean_basin_volumes_Å3": {"Y": 17.2, "Ag": 30.4}}, "structure": {"cell": {"a": 3.625}, "sites": [["Y", "1a", 0, 0, 0], ["Ag", "1b", 0.5, 0.5, 0.5]], "relaxed_in": "r²SCAN", "starting_structure": "a measured one from the Crystallography Open Database"}, "ground_state": {"method": "r²SCAN", "program": "our DFT code", "energy_above_hull_meV_per_atom": 0, "magnetic_order": "none"}, "notes_on_the_results": {"notes": ["The remaining notes are on the crystal's structure and ground state.", "Learned potentials relaxed some other structures of this formula and put them higher, and DFT didn't calculate them, so one may still be lower."]}, "run_times": {"this_property": ["Our DFT code, r²SCAN single point with Bader charges (2 atoms, 4,394 k-points): 3 s on 4 vCPUs (AMD EPYC)."]}}